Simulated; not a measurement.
{"defect": "interstitial H", "place": "8.4 Å from the electrode's outer plane at interface 1, in the amorphous ZrO₂", "stack": "amorphous ZrO₂ between TiN(001) electrodes", "series": ["Interstitial H, in a stack of amorphous ZrO₂ between TiN(001) electrodes, by its depth", "Interstitials in the middle of the oxide, in a stack of amorphous ZrO₂ between TiN(001) electrodes, by the element", "Interstitial H in the middle of the oxide, for amorphous ZrO₂ between electrodes, by the electrode"], "model": "The clean cell has 286 atoms and an area of 116 Å², with sides of 10.8 and 10.8 Å. It repeats the electrode and the oxide with no vacuum, so it's a shorted capacitor with two interfaces, whose outer planes of metal are 19.0 Å apart. The electrode is 5 atomic planes of rock-salt TiN(001). It has r²SCAN's lattice. The oxide has its exact formula, with no further oxygen for the electrode. So thin a glass lies partly in layers along the electrodes. The learned potential PET-MAD melted the oxide and cooled it over 19 ps to its bulk's density, with springs that kept the electrode whole and the layers from mixing. r²SCAN took the lowest of 2 such stacks, moved oxygen between its faces and its middle to let out a frozen charge, tried 28 local disturbances on it (none of the last round lowered it by over 0.06 eV), and relaxed its atoms and period. It is one model, and a real interface has many structures. A barrier comes from a straight line through the oxide's inner potentials, extended towards the metal, though in a glass they can bend. ", "method": "Plane-wave PAW DFT, with waves that fade out about a cutoff of 510 eV and end at 561, a shifted 2×2×1 k-mesh and 0.2 eV of Gaussian smearing, extrapolated to none. The meta-GGA r²SCAN and the screened hybrid HSE06 each relaxed all the atoms, and the meta-GGA LAK is a single point on r²SCAN's structures. Each functional's last run had a search for lower electronic states, and a free spin unless a note says otherwise. A hybrid gives the oxide the widest gap of these, and is the least suited to the metal. The learned potential PET-MAD relaxed 27 starts at this site. r²SCAN relaxed 3 of the resulting forms, and then the lowest with its ions moved as for a higher and a lower charge. HSE06 began from r²SCAN's lowest, from any near rival of another charge, and with those moves if a level lay near the Fermi level. Before r²SCAN's lowest form was chosen, another learned potential relaxed 64 distortions of the best so far, and r²SCAN relaxed 1 of the new forms that it gave. The lattice is the clean stack's. Every formation energy includes r²SCAN's step to a 4×4×1 mesh, which is +0.01 eV. The oxide's band edges are its bulk's in the same functional, lined up by the potential at its inner atoms. A glass's lie in the tails of its bands. The cell is neutral, so any charge on the defect comes from the electrodes, whose Fermi level sets it. Every value is for this cell's 8.6 × 10¹³ defects per cm², with no correction to a lone defect. Inside the oxide that density favours smaller charges, lowers a positive defect's levels and raises a negative one's. No value has vibrations or temperature.", "known_errors": "Against 10 measured barriers for electrons, in stacks with stoichiometric interfaces, HSE06 was 1.34 eV off on average (42% of their size), mostly too low. That failed our check, as it did no better between like cases than predicting no change. Against 8 measured barriers for electrons, in stacks with oxidised interfaces, HSE06 was 0.80 eV off on average (25% of their size), mostly too low. That failed our check, as it did no better between like cases than predicting no change. A defect's shift of the barrier had the measured sign in 9 of 9 cases in HSE06, as a median over sites, though 7 of those medians were under 0.1 eV. No formation energy or size of a shift was checked. Where this model's barriers differ from a real gate's, a defect inside the oxide can take another charge there, and its energy differs by about its charge times that. In r²SCAN, doubling the cell's area (at one k-point) lowered the formation energies of charged defects inside the oxide by 0.07 to 0.21 eV in HfO₂ (four cases, averaging 3.5% of their mean size) and by 0.4 to 0.5 eV in SiO₂ (three, 23%). It moved two in amorphous Al₂O₃ by −0.1 and +0.7 eV, the second of which had rebuilt the small cell's glass, and two at an interface by up to 0.06 eV. A harder search, from other random starts, agreed within 0.02 eV in 22 of 23 sampled cases, and lowered one O vacancy in a glass by 1.4 eV (23%). Both used only PET-MAD. Further starts from another learned potential lowered 5 of 50 cases by over 0.1 eV, by a median of 0.4 eV (19%) and up to 4.8, and the method says whether this case had those. No search annealed, so a lower form can still be missed, above all in a glass.", "notes": ["In HSE06 the bonding also changed over 5 Å from the defect (O174–Zr202), which is particular to this model, and the bands' shifts include that dipole.", "In LAK and r²SCAN the oxide's inner atoms hold a little charge at the Fermi level, in the tails of the electrode's states or in states of their own.", "In HSE06 the spins of far atoms differ from the clean stack's, which adds noise to that energy.", "Only places within 3 to 4 Å of one void were tried, and in a glass a search from 1 Å away has ended half an eV apart."], "conventions": "A formation energy exchanges atoms with H₂ molecules. Edges and peaks count from the Fermi level, and the near atoms' places from the defect, with z rising through the oxide from interface 1 to 2. The barrier runs from the Fermi level to the oxide's conduction edge, and HSE06's is for its own relaxed stack. The bands' shift fades towards a far electrode because the two are shorted. A peak is one in the density of Kohn–Sham states on the oxide's atoms near the defect, between −5 and +2.8 eV, and isn't a charge transition level. An orbital of both spins that lay wholly on those atoms would count as two states. The defect's charge state counts from the clean site, and is inferred from the count of electrons, the spin and the electrode's gain of Bader electrons, where those agree. Other charge states are given if they were found within 0.7 eV in r²SCAN, or 0.35 in HSE06. The electrode's gain is a tenth to four fifths of the charge, since the oxide's polarisation offsets part of it, and its outer layer can take part.", "formation_energy_eV": {"LAK": -0.72, "r²SCAN": -0.64}, "inferred_charge_state": {"HSE06": "not clear", "LAK": "not clear", "r²SCAN": "not clear"}, "agreement_of_the_functionals": {"formation_energy": "the same sign in all, with a spread of 0.14 eV, or 22% of its mean size"}, "relaxed_structure": {"HSE06": {"bonds_angstrom": {"H287": {"Zr210": 1.98, "Zr183": 2.14, "Zr266": 2.33}}, "new_bonds_between_host_atoms_angstrom": {"O221–Zr275": 2.32, "Zr238–O271": 2.53}, "broken_bonds_angstrom": {"O174–Zr202": 2.84}, "largest_move_of_a_host_atom_angstrom": {"within 5 Å": 0.47, "beyond": 0.27}, "near_atoms_angstrom": {"H287": [0.0, 0.0, 0.0], "Zr210": [0.19, -0.15, 1.97], "Zr183": [0.93, 1.84, -0.57], "O147": [-1.21, 1.91, -0.55], "Zr266": [-2.32, -0.24, -0.09], "O221": [-1.19, -1.81, 0.93], "O271": [1.33, 1.47, 1.4], "O211": [-1.74, 0.59, 1.73], "O225": [0.19, 1.02, -2.38], "O137": [1.45, -1.72, 1.36], "O227": [2.52, 0.42, -1.14], "O173": [-1.7, -1.77, -1.84], "O283": [1.31, -2.0, -1.98], "Zr270": [1.24, -3.02, -0.17], "Zr230": [1.79, -0.12, -2.97], "O185": [-2.99, 0.6, -1.93], "Zr281": [-1.62, 2.08, -2.79]}}, "r²SCAN": {"bonds_angstrom": {"H287": {"Zr210": 1.98, "Zr183": 2.15, "Zr266": 2.3}}, "new_bonds_between_host_atoms_angstrom": {"O221–Zr275": 2.33, "Zr238–O271": 2.55}, "largest_move_of_a_host_atom_angstrom": {"within 5 Å": 0.52, "beyond": 0.18}}}, "other_minima_without_the_electronic_search": {"r²SCAN": [{"eV_higher": 0.37, "bonded_to": "two Zr", "spin_in_the_oxide_muB": 0.3}, {"eV_higher": 1.78, "bonded_to": "one O"}]}, "electrons": {"HSE06": {"oxide_edges_nearest_the_defect_in_the_clean_stack_eV": {"valence": -3.99}, "those_edges_as_the_layer_of_defects_shifts_them_eV": {"valence": -3.85, "conduction": 1.21}, "peaks_that_it_adds_in_that_gap": "none found", "bader_electrons_gained_by_the_electrode": 0.01, "bader_charges": {"H287": -0.56, "Zr210": 2.64, "Zr183": 2.66, "Zr266": 2.71}, "their_changes_from_the_clean_stack": {"Zr210": -0.06, "Zr183": -0.02, "Zr266": 0.0}, "spin_on_the_near_atoms_muB": 0.0, "shift_of_the_oxide's_bands_eV_by_distance_from_that_interface": {"4 Å": 0.07, "7 Å": 0.13, "10 Å": 0.12, "13 Å": 0.02, "15 Å": 0.01}}, "LAK": {"oxide_edges_nearest_the_defect_in_the_clean_stack_eV": {"valence": -3.42}, "those_edges_as_the_layer_of_defects_shifts_them_eV": {"valence": -3.24, "conduction": 0.85}, "peaks_that_it_adds_in_that_gap": "none found", "bader_electrons_gained_by_the_electrode": -0.14, "bader_charges": {"H287": -0.59, "Zr210": 2.64, "Zr183": 2.65, "Zr266": 2.69}, "their_changes_from_the_clean_stack": {"Zr210": -0.04, "Zr183": 0.0, "Zr266": 0.0}, "spin_on_the_near_atoms_muB": 0.0, "shift_of_the_oxide's_bands_eV_by_distance_from_that_interface": {"4 Å": 0.11, "7 Å": 0.18, "10 Å": 0.18, "13 Å": 0.14, "15 Å": 0.09}}, "r²SCAN": {"oxide_edges_nearest_the_defect_in_the_clean_stack_eV": {"valence": -3.31}, "those_edges_as_the_layer_of_defects_shifts_them_eV": {"valence": -3.12, "conduction": 0.87}, "peaks_that_it_adds_in_that_gap": "none found", "bader_electrons_gained_by_the_electrode": -0.14, "bader_charges": {"H287": -0.56, "Zr210": 2.6, "Zr183": 2.61, "Zr266": 2.66}, "their_changes_from_the_clean_stack": {"Zr210": -0.05, "Zr183": -0.01, "Zr266": 0.0}, "spin_on_the_near_atoms_muB": 0.0, "shift_of_the_oxide's_bands_eV_by_distance_from_that_interface": {"4 Å": 0.11, "7 Å": 0.18, "10 Å": 0.19, "13 Å": 0.14, "15 Å": 0.09}}}, "run_times": ["search of the defect's forms with the learned potential PET-MAD (287 atoms): 228 s on 16 vCPUs (Intel Xeon).", "relaxation with r²SCAN, 7 runs (286 to 287 atoms): 113 to 1,378 s each on 16 vCPUs (AMD EPYC, Intel Xeon).", "single point with r²SCAN, 2 runs (286 to 287 atoms): 1,300 to 2,444 s each on 16 vCPUs (AMD EPYC).", "relaxations with a learned potential, and not DFT (287 atoms): 18 s on one shared H100.", "single point with r²SCAN, 2 runs (286 to 287 atoms): 788 to 1,244 s each on 32 vCPUs (AMD EPYC, Intel Xeon).", "single point with HSE06 (286 atoms): 397 s on one H200.", "relaxation with HSE06, 3 runs (286 to 287 atoms): 54 to 88 s each on one H100.", "single point with HSE06, 2 runs (286 to 287 atoms): 221 to 239 s each on one H100.", "single point with LAK, 2 runs (286 to 287 atoms): 1,218 to 2,735 s each on 16 vCPUs (AMD EPYC)."]}